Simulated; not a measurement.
{"fragment": "SiBr", "formula": "SiBr", "face": "Mo(111)", "about": "Part of a network of reactions for the thermal atomic layer deposition of Mo on itself. The slab was cut from the crystal at rev-vdW-DF2's lattice (a = 3.149 Å), and is 9.7 Å thick, with its lowest 50% of atoms held. In rev-vdW-DF2 its surface energy is 8% above that of the lowest face that was tried, (110). In rev-vdW-DF2's tests of this slab with Cl, CO and an adatom, a finer k-mesh than the energies' moved an energy of adsorption by up to 0.03 eV (1.5%), a wider cell (where the site was the same) by 0.010 eV (0.6%), and more held layers by 0.06 eV (3.7%), where the percentages are of those energies' mean size.", "method": "Plane-wave PAW DFT. rev-vdW-DF2 made the structures and vibrations, from starts that learned potentials proposed, and r²SCAN+rVV10, optB88-vdW and RPBE are single points on those structures. optB88-vdW is close kin to rev-vdW-DF2, so their agreement shows little, and RPBE has no dispersion, so it binds large fragments too weakly. A star marks what is adsorbed. Each fragment is alone in its cell on a clean face, where a film that grows is crowded and rough. Energies are electronic, with no zero-point energy unless they say so. The slab is Mo84, with its lowest 42 atoms held, in a cell of 1.20 nm² by 25 Å, with a dipole correction. Its k-mesh is 2×2 shifted for structures and 3×3 shifted for energies, which are extrapolated from a Gaussian smearing of 0.2 eV. Each energy had a search for lower electronic states. rev-vdW-DF2's also tested for a magnet, and the other methods have spin only where it found one. Free molecules and solids were relaxed in rev-vdW-DF2 too, in cells and meshes of their own, and each method has one cutoff for them and the slab. Atoms count as bonded within 1.22 times the sum of their covalent radii plus 0.1 Å, and hollows of different stacking aren't told apart. Wavenumbers are with the slab held still, so by the reduced mass the stretch of a bond to one of its atoms is too low, by up to about half where that atom is much the lighter.", "search": "The learned potential PET-MAD relaxed 40 starts, which were made by docking it at random sites. It then tried 16 changes to the lowest. Another learned potential relaxed 48 more starts. DFT relaxed 1 of the proposed structures.", "known_errors": ["Against 9 binding energies of H, O and small molecules on Ru, Rh and Ir, derived from measurements, the mean absolute error was 0.33 eV (29% of the mean size) in rev-vdW-DF2, 0.49 (43%) in r²SCAN+rVV10, 0.33 (29%) in optB88-vdW and 0.29 (25%) in RPBE. In rev-vdW-DF2, all of them were too strong. RPBE's error is mostly that of NH₃ and two alkanes, which it binds too weakly or not at all. In rev-vdW-DF2, 7 differences between them of over 0.2 eV (0.61 on average) were 25% off, and 100% had the right sign. So rev-vdW-DF2 missed our pass mark (0.2 eV and 25%, with differences under 50% off and 85% right in sign). Trends between faces are barely tested. No measured case had a halogen, a precursor or a large ligand, or was on Mo or a compound.", "A random 75 early fragments were searched again, about three times as hard and from another seed. In rev-vdW-DF2 that found a state over 0.1 eV lower (3% of a mean formation energy) in 6 of them, by at most 0.8 eV. The larger ones among them had had about 50 to 65 starts on PET-MAD, where later ones have 112."], "first_starts_that_became_something_else_on_PET-MAD": {"Br* + Si*": 39}, "outcome": "No minimum was found in which it stays whole. In rev-vdW-DF2 the lowest of its starts relaxed to Br* + Si*.", "run_times": ["a search for a fragment's poses with the learned potential PET-MAD (86 atoms): 148 s on 16 vCPUs (Intel Xeon).", "relaxations with a learned potential, and not DFT (86 atoms): 8 s on one shared H100.", "rev-vdW-DF2 relaxation of a slab, 2 runs (84 to 86 atoms): 71 to 209 s each on 16 vCPUs (AMD EPYC, Intel Xeon).", "rev-vdW-DF2 single point on a slab, with a search for lower electronic states, 2 runs (84 atoms): 55 to 929 s each on 16 vCPUs (AMD EPYC, Intel Xeon).", "r²SCAN+rVV10 single point on a slab, with a search for lower electronic states (84 atoms): 183 s on 16 vCPUs (AMD EPYC).", "optB88-vdW single point on a slab, with a search for lower electronic states (84 atoms): 81 s on 16 vCPUs (Intel Xeon).", "RPBE single point on a slab, with a search for lower electronic states (84 atoms): 168 s on 16 vCPUs (Intel Xeon)."]}